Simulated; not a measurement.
{"formula": "AcHAt2", "space_group": "R3m", "property": "refractive index and optical absorption", "method": {"name": "r²SCAN with spin–orbit coupling, by independent particles, with the shift that would give HSE06's gap without the coupling, and without excitons, local fields or phonons", "program": "dft", "known_error": "In our tests it missed 15 measured gaps of compounds of Tl, Pb or Bi by 0.4 eV on average, mostly too low, and eight refractive indices were 4% too high."}, "notes": ["Each transition is smeared by 0.1 eV, which limits how well an onset is placed.", "Local fields would lower the index and the absorption most for light polarised perpendicular to its layers. In our tests on four layered semiconductors, that index less the one within the layers was 0.2 to 0.6 too high, so a large birefringence may be half the real one, and a small one many times too small or of the wrong sign.", "The onsets rest on HSE06's gap, which is too narrow in such halides, and leave out excitons, which lower a real edge and so take back part of that error. In our tests on five, that gap lay from 1.5 eV under the measured edge of absorption to 0.3 above it.", "The remaining notes are on the crystal's structure and ground state.", "Nearly all the compounds of At from which the hull is built are copies of like elements' compounds, so a missing competing phase is likelier than usual.", "Spin–orbit coupling, left out unless a result names it, is strong in At. In our r²SCAN tests it raised four astatides' formation energies by 0.2 eV per At atom, lowered KAtF₄'s by as much, and narrowed the astatides' gaps by up to 0.9 eV.", "The gap in r²SCAN+rVV10 is typically 20 to 30% too narrow, by our tests.", "With spin–orbit coupling a gap in r²SCAN+rVV10 is usually too narrow, so it needn't be nearer the real one than the gap without."], "values": {"refractive_index_at_long_wavelengths": 2.33, "electronic_permittivity": 5.45, "refractive_index_at_589_nm": 2.48, "refractive_index_at_589_nm_by_polarisation": {"across c": 2.47, "along c": 2.5}, "birefringence_at_long_wavelengths": 0.024, "birefringence_at_589_nm": 0.027, "abbe_number": 12, "onset_of_direct_absorption_at_1_per_μm_eV": 3.29, "onset_above_band_gap_eV": 0.12, "onset_of_direct_absorption_at_10_per_μm_eV": 3.48, "direct_absorption_at_589_nm_per_μm": 0, "efficiency_of_an_ideal_solar_cell_0.5_μm_thick_by_direct_absorption_percent": 2.4}, "structure": {"cell": {"a": 4.409, "c": 24.4}, "sites": [["Ac", "3a", 0, 0, 0], ["H", "3a", 0, 0, 0.3333], ["At", "3a", 0, 0, 0.5705], ["At", "3a", 0, 0, 0.7628]], "relaxed_in": "r²SCAN+rVV10", "starting_structure": "a guess, made by putting other elements into another crystal's structure, with its cell estimated from like compounds, by learned potentials and a fit to DFT's volumes"}, "ground_state": {"method": "r²SCAN+rVV10", "program": "dft", "energy_above_hull_meV_per_atom": 0, "magnetic_order": "none"}, "notes_on_the_results": {"notes": ["Every transition is moved up by 0.31 eV, which without the coupling would make the least direct gap 3.89 eV, as in HSE06. The coupling narrows r²SCAN's least direct gap by 0.72 eV, to 2.85 eV, which the shift makes 3.16 eV. The band gap is taken as 3.16 eV too, since the change in r²SCAN's would leave the one in HSE06 at 3.17 eV, above that direct gap.", "The polarisations' onsets lie close together: their spread, from where one reaches 1 per μm to where all do, is 0.04 eV.", "Up to 10 eV, the mean ε₂, smoothed by 0.1 eV, has a peak of 9.7 at 5.5 eV.", "Sunlight (AM1.5G) offers 1.2 mA/cm² above the band gap of 3.16 eV, of which a film 500 nm thick on a mirror, with no reflection at its front, absorbs 0.9. With only the radiative loss of a perfect absorber with that gap, a film's efficiency would be 2.4%.", "Without the coupling, by the same functional and shift, absorption would reach 1 per μm at 4.00 eV, which is 0.12 eV above its band gap of 3.88 eV; the spread between polarisations would be 0.10 eV; the index at 589 nm would be 2.39; the Abbe number would be 16.1; a film's efficiency would be 0.0%."]}, "run_times": {"this_property": ["r²SCAN single point, 2 runs (4 atoms): 11 s (75 k-points) and 23 s (338 k-points) on 4 vCPUs (Intel Xeon).", "r²SCAN single point with band energies, 3 runs (4 atoms, 75 k-points): from 9 s (bands at 11 k-points) to 28 s (bands at 50 k-points) on 4 vCPUs (Intel Xeon), summing to 51 s.", "HSE06 single point with band energies (4 atoms, 49 k-points, bands at 5 k-points): 43 s on 16 vCPUs (Intel Xeon).", "r²SCAN+SOC single point with band energies (4 atoms, 75 k-points, with a search for the band edges over many further k-points): 44 s on 16 vCPUs (Intel Xeon).", "r²SCAN+SOC single point with independent-particle optics (4 atoms, 108 k-points, 13,500-point k-mesh for the optics, 74 empty bands): 16 min on 32 vCPUs (Intel Xeon).", "r²SCAN single point with independent-particle optics (4 atoms, 108 k-points, 13,500-point k-mesh for the optics, 37 empty bands): 5.5 min on 16 vCPUs (Intel Xeon).", "r²SCAN single point with independent-particle optics (4 atoms, 196 k-points, 37 empty bands, k·p interpolation between the k-points): 6.8 min on 4 vCPUs (Intel Xeon).", "Together these used 11 vCPU-hours."]}}